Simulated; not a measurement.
{"property": "core-level binding energies and their shifts (XPS)", "surface": "amorphous SiO₂ with 4.1 F per nm²", "species": "acetone (acetone), after a reaction on the surface. Its O is bonded to 1 Si of the surface; 1 of its C is bonded to 1 O of the surface. It has gone into one of the slab's bonds. Within the slab 1 Si–O bond opened.", "structure_from": "r²SCAN+rVV10 in our DFT code relaxed it, after a search with a learned potential. That search was for the whole adsorbate and met this product on the way, so other products may lie lower, and the barrier to it wasn't calculated. In that functional it lies at -1.00 eV from the clean slab and the free adsorbate.", "series": ["Core levels of the products of the adsorption of aldehydes and ketones on amorphous SiO₂ with 4.1 F per nm², changing the groups on the carbonyl", "Core levels of the products of the adsorption of acetone on amorphous SiO₂, changing how the surface is ended"], "slab": "The slab was cut from a glass that the learned potential PET-MAD-S 1.6 quenched from the melt, and that r²SCAN+rVV10 relaxed to zero stress. Its lower part is held, and the cut bonds there are capped with H or OH. That potential chose which silanols to condense, and annealed the top, and r²SCAN+rVV10 then chose among several forms. F took the place of every silanol's OH, and one Si bears two. Here its cell has 55 O, 29 Si, 12 H, 6 F and 3 C in all, on 1.45 nm², which makes 0.69 of the added species per nm². This is one patch of 1.5 nm² of one glass, whose sites differ from each other and from other patches'. It has strained small rings, and hollows about 5 Å deep. Its highest filled level lies at its back. The clean face is metastable, as a rearranged form of a slab of 95 atoms lies about 1.6 eV lower in r²SCAN+rVV10.", "definition": "A binding energy is the energy that takes one electron out of that atom's core shell, with the other electrons relaxed and the nuclei held, as in the main line of an X-ray photoelectron spectrum (XPS). It counts from the clean face's vacuum level, with the substrate's own lines held where they are on the clean face, as spectra are aligned in practice. A measured spectrum counts from the sample's Fermi level, and so lies several eV lower, so it's the distances between the lines here, the substrate's included, that compare with one. A shift is this line less the other, so that a positive one is a higher binding energy. Its initial-state part is the change in the depth of the shell's Kohn–Sham level without a hole, and its final-state part is the rest, which is negative where the hole is better screened. Satellites, multiplets and vibrations are left out.", "method": "Plane-wave PAW DFT in VASP 6.6.1, in r²SCAN, HSE06 and PBEsol, all on that one structure, with a cutoff of 450 eV, real-space projectors, Gaussian smearing of 0.05 eV, the Γ point, and the Coulomb kernel cut off across the vacuum. The PAW files are O, Si_GW, H, F and C. Each energy is the difference of two self-consistent total energies, with and without the hole (ΔSCF). The hole is spherical and has no spin, and the rest of the core is frozen. The runs have no spin. The electron leaves the slab. Our own classical correction turns the thin slab, with a hole in every cell, into a thick solid with one hole. It treats the hole as a charge in a layered dielectric (after Komsa and Pasquarello, Phys. Rev. Lett. 110, 095505, 2013), whose permittivity is the slab's own answer to a field in r²SCAN. With a hole the bands' fillings are held, with few or no empty bands, so VASP's warnings of too few bands and of their order are expected. The energy is minimised until a step gains under 3 meV, or for at most 16 steps (twice, if those still gain over 30), in PBEsol from the ground state's orbitals, and then in each other functional from the last one's. That aims at the state which grows out of the ground state, though where the hole pulls an empty level down, electrons can drift into it. Charges are Bader's, from critic2, and count the hole's own. They're only a rough guide to a shift, since a hole makes its atom's basin swell, and the border between two atoms of one element moves easily. So a species' gain of Bader electrons overstates what the hole draws from the slab, most of all where its atom is bonded to the surface. A bond here is a distance within about 0.4 Å of the sum of two covalent radii.", "scale": "The calculation gives only differences, so each functional is made to match one measured line of each element, which no shift depends on: O 1s at 539.9 eV in H2O gas (as given by Ozaki et al., 2016); C 1s at 290.84 eV in CH4 gas (as given by Wang and Chong, 2025); Si 2p3/2 at 107.1 eV in SiH4 gas (our estimate from the 107.3 eV that Ozaki et al., 2016 give for Si 2p, which we take for the doublet's centre).", "known_errors": "Our lab check was on OH, water and small molecules on oxides, half of them on TiO₂. r²SCAN missed 14 measured shifts between two lines of one element in one sample by 0.30 eV on average, or 11% of their mean size (HSE06 by 0.31 eV and PBEsol by 0.29 eV), and by 1.1 at most, and had the right sign in 14 of the 14 of 0.2 eV or more. It missed 4 distances between lines of unlike elements by 0.34 eV on average, or 0.16% (HSE06 by 0.26 eV and PBEsol by 0.53 eV), and by 0.5 at most. That met our own marks. It had no case like this one, with such a species on this sort of substrate, so these values' errors may be larger. On the molecules by which we chose the PAW files, r²SCAN's shifts differed on average from those of all-electron PySCF, whose whole core relaxes, by 0.03 eV for O (2%; 8 molecules; 0.05 eV in the final-state part alone), 0.05 eV for C (1%; 10 molecules; 0.03 eV in the final-state part alone) and 0.18 eV for Si (7%; 6 molecules; 0.11 eV in the final-state part alone). In tests on a few insulators and semiconductors, a line moved by 0.03 eV on average and 0.16 at most with the holes twice as far apart, at the same coverage (21 holes, in PBEsol); by 0.03 eV on average and 0.10 at most with a thicker slab (9 holes, in PBEsol); by 0.01 eV on average and 0.08 at most with a finer k-mesh (15 holes, in PBEsol); by 0.03 eV on average and 0.13 at most with a cutoff of 600 eV and exact projectors (9 holes, in r²SCAN). Between our thin slabs of one compound, the distance of the substrate's own lines from each other varies by up to about 0.4 eV (0.7 in SrTiO₃). No shift of a surface species from a free molecule was checked against measurements, and such a one also has the error of the face's vacuum level. The lines are for this coverage, and include the field of the species in the other cells. In three PBEsol tests outside metals, a quarter of the coverage moved a line by 0.14 to 0.37 eV, or 14 to 27% of the species' change to the vacuum level. A line also depends on its structure: bonds 0.02 Å shorter moved one molecule's Hf 4f by 0.22 eV.", "substrate": {"about": "Its own lines are of a hole on one atom near the clean slab's middle, which is only 5 Å under its outermost atoms, moved by their initial-state shifts to the mean of that element's atoms there.", "binding_energy_eV": {"Si 2p3/2": {"r²SCAN": 109.51, "HSE06": 109.57, "PBEsol": 109.25}, "O 1s": {"r²SCAN": 538.8, "HSE06": 538.8, "PBEsol": 538.77}}, "standard_deviation_of_those_atoms'_levels_in_r²SCAN_eV": {"Si": 0.17, "O": 0.17}, "electronic_permittivity_in_the_slab's_middle_in_r²SCAN": 2.3, "change_of_the_vacuum_level_from_the_clean_face's_in_r²SCAN_eV": -0.36}, "lines": [{"line": "O 1s", "atom": "O1", "which_is": "O in C3H6O, bonded to C, and to Si of the surface", "atoms_like_it_with_itself": 1, "bond_lengths_ang": {"C": [1.43], "surface Si": [1.61]}, "height_over_the_clean_face's_outermost_heavy_atom_ang": -2.0, "binding_energy_eV": {"r²SCAN": 538.25, "HSE06": 538.25, "PBEsol": 538.28}, "shifts": [{"from": "the substrate's own line", "eV": {"r²SCAN": -0.55, "HSE06": -0.55, "PBEsol": -0.5}, "initial-state_part_in_r²SCAN_eV": -0.3, "final-state_part_in_r²SCAN_eV": -0.25}, {"from": "free acetone's O bonded to C", "eV": {"r²SCAN": 0.47, "HSE06": 0.45, "PBEsol": 0.39}, "initial-state_part_in_r²SCAN_eV": 1.55, "final-state_part_in_r²SCAN_eV": -1.08}], "in_r²SCAN": {"bader_charge_without_and_with_the_hole_e": [-1.41, -0.8], "species'_gain_of_bader_electrons_with_the_hole": 0.24, "correction_for_the_hole's_images_already_included_eV": 2.17}}, {"line": "C 1s", "atom": "C2", "which_is": "C in C3H6O, bonded to O and 2 C, and to O of the surface", "atoms_like_it_with_itself": 1, "bond_lengths_ang": {"O": [1.43], "C": [1.51, 1.52], "surface O": [1.41]}, "height_over_the_clean_face's_outermost_heavy_atom_ang": -0.7, "binding_energy_eV": {"r²SCAN": 294.47, "HSE06": 294.61, "PBEsol": 294.41}, "shifts": [{"from": "free acetone's C bonded to O and 2 C", "eV": {"r²SCAN": 0.77, "HSE06": 0.78, "PBEsol": 0.71}, "initial-state_part_in_r²SCAN_eV": 2.05, "final-state_part_in_r²SCAN_eV": -1.28}], "in_r²SCAN": {"bader_charge_without_and_with_the_hole_e": [1.06, -0.02], "species'_gain_of_bader_electrons_with_the_hole": 0.61, "correction_for_the_hole's_images_already_included_eV": 2.25}}, {"line": "C 1s", "atom": "C3", "which_is": "C in C3H6O, bonded to 3 H and C", "atoms_like_it_with_itself": 1, "bond_lengths_ang": {"H": [1.09, 1.09, 1.09], "C": [1.51]}, "height_over_the_clean_face's_outermost_heavy_atom_ang": 0.2, "binding_energy_eV": {"r²SCAN": 290.45, "HSE06": 290.48, "PBEsol": 290.43}, "shifts": [{"from": "free acetone's C bonded to 3 H and C", "eV": {"r²SCAN": -0.68, "HSE06": -0.68, "PBEsol": -0.7}, "initial-state_part_in_r²SCAN_eV": 0.18, "final-state_part_in_r²SCAN_eV": -0.86}], "in_r²SCAN": {"bader_charge_without_and_with_the_hole_e": [0.04, -1.11], "species'_gain_of_bader_electrons_with_the_hole": 0.15, "correction_for_the_hole's_images_already_included_eV": 2.34}}, {"line": "C 1s", "atom": "C4", "which_is": "C in C3H6O, bonded to 3 H and C", "atoms_like_it_with_itself": 1, "bond_lengths_ang": {"H": [1.09, 1.09, 1.09], "C": [1.52]}, "height_over_the_clean_face's_outermost_heavy_atom_ang": -0.3, "binding_energy_eV": {"r²SCAN": 290.86, "HSE06": 290.89, "PBEsol": 290.8}, "shifts": [{"from": "free acetone's C bonded to 3 H and C", "eV": {"r²SCAN": -0.27, "HSE06": -0.27, "PBEsol": -0.33}, "initial-state_part_in_r²SCAN_eV": 0.68, "final-state_part_in_r²SCAN_eV": -0.95}], "in_r²SCAN": {"bader_charge_without_and_with_the_hole_e": [0.04, -1.13], "species'_gain_of_bader_electrons_with_the_hole": 0.15, "correction_for_the_hole's_images_already_included_eV": 2.29}}, {"line": "Si 2p3/2", "atom": "Si5", "which_is": "surface Si bonded to 3 O, and to O of the species", "atoms_like_it_with_itself": 1, "bond_lengths_ang": {"O": [1.62, 1.62, 1.63], "species O": [1.61]}, "height_over_the_clean_face's_outermost_heavy_atom_ang": -3.3, "binding_energy_eV": {"r²SCAN": 109.13, "HSE06": 109.19, "PBEsol": 108.88}, "shifts": [{"from": "the substrate's own line", "eV": {"r²SCAN": -0.38, "HSE06": -0.38, "PBEsol": -0.37}, "initial-state_part_in_r²SCAN_eV": -0.3, "final-state_part_in_r²SCAN_eV": -0.08}], "in_r²SCAN": {"bader_charge_without_and_with_the_hole_e": [3.23, 3.49], "correction_for_the_hole's_images_already_included_eV": 2.09}}, {"line": "O 1s", "atom": "O6", "which_is": "surface O bonded to Si, and to C of the species", "atoms_like_it_with_itself": 1, "bond_lengths_ang": {"Si": [1.6], "species C": [1.41]}, "height_over_the_clean_face's_outermost_heavy_atom_ang": -0.9, "binding_energy_eV": {"r²SCAN": 538.35, "HSE06": 538.35, "PBEsol": 538.39}, "shifts": [{"from": "the substrate's own line", "eV": {"r²SCAN": -0.45, "HSE06": -0.45, "PBEsol": -0.39}, "initial-state_part_in_r²SCAN_eV": -0.43, "final-state_part_in_r²SCAN_eV": -0.02}], "in_r²SCAN": {"bader_charge_without_and_with_the_hole_e": [-1.41, -0.79], "correction_for_the_hole's_images_already_included_eV": 2.23}}], "agreement_of_the_functionals": {"shifts_whose_sign_they_agree_on": 7, "shifts_whose_sign_they_disagree_on": 0, "their_mean_span": "0.05 eV, or 10% of the shifts' mean size"}, "clean_face's_top_atoms'_binding_energies_in_r²SCAN_eV": ["Si bonded to F and 3 O, 1.6 Å deep: 109.78", "O bonded to 2 Si, 2.7 Å deep: 538.83", "Si bonded to 2 F and 2 O, 1.5 Å deep: 110.30", "Si bonded to 4 O, 2.1 Å deep: 109.64"], "structure": {"about": "In Å, with z along the outward normal. The atoms with lines are numbered, and the rest of the species and the slab's nearest atoms follow.", "cell_ang": [[12.048, 0.0, 0.0], [-0.184, 12.041, 0.0], [0.0, 0.0, 22.0]], "atoms": ["O1 0.00 0.00 0.00", "C2 -0.08 0.63 1.28", "C3 -0.66 -0.36 2.27", "C4 1.27 1.17 1.72", "Si5 0.98 -0.06 -1.28", "O6 -1.02 1.68 1.17", "H 0.04 -1.17 2.45", "H -0.87 0.16 3.20", "H -1.59 -0.75 1.87", "H 1.16 1.69 2.68", "H 1.67 1.89 0.99", "H 1.98 0.36 1.85", "Si -0.96 3.25 0.90", "O 0.13 -0.48 -2.59", "O 1.68 1.36 -1.60", "O 2.11 -1.21 -1.05", "O 1.57 -2.47 1.22", "O 3.79 -0.92 0.87", "F -3.50 0.49 0.92", "O -2.45 3.81 1.11", "F -0.02 3.99 1.93", "O -0.38 3.58 -0.57", "O -0.89 -3.38 0.81", "Si -1.42 -0.81 -2.82", "Si 2.76 -1.98 0.23", "Si 3.16 1.93 -1.88", "O -2.33 0.21 -1.96", "O 4.13 1.26 -0.76", "Si 0.67 -3.76 0.80", "F -3.39 -3.31 1.38", "Si 4.80 -0.05 -0.06", "O 3.09 3.56 -1.81"]}, "run_times": ["the ground state of a slab in VASP, in PBEsol and then r²SCAN and then HSE06, with its answer to a field (105 atoms): 880 s on 16 vCPUs (AMD EPYC).", "a core hole of a slab in VASP, in PBEsol and then r²SCAN and then HSE06, 6 runs (105 atoms): 468 to 750 s each on 16 vCPUs (AMD EPYC)."]}